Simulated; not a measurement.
{"film": "amorphous SiO₂", "guest": "Cd", "method": "Plane-wave PAW DFT in our DFT code, at Γ, in fixed periodic cells with one added atom of the guest. Many starts were proposed by a learned potential, and r²SCAN found every structure here, with a cutoff of 330 eV, coarse grids and a held total spin. Energies are single points at those structures, with a free spin and the program's search for lower electronic states, in r²SCAN, r²SCAN+rVV10 and PBEsol at 570 eV, and in HSE06 and DD-PBE0 at 510 eV. (The cutoffs are smooth, and the program's warnings quote their upper ends, 10% higher.) Another method may prefer another site, spin or path than r²SCAN's. DD-PBE0 is PBE0 with 1/ε∞ of exact exchange, here 0.47. A full shell with a wide gap was tested for a magnetic state only in r²SCAN. There is no spin–orbit coupling, and no thermal or zero-point term. A cell's highest filled and lowest empty Kohn–Sham levels are given where they lie at the guest, shifted for its images, which can put them outside the gap.", "cells": "The film is modelled by 6 periodic cells, with no surface, which were chosen from 12 for a low energy, a wide gap and few dangling bonds. First the learned potential PET-MAD-S 1.6 quenched them from the melt at a median rate of about 80 K/ps, with springs to keep hot anions from pairing. r²SCAN, in an earlier build of our DFT code, then aged each by keeping whichever of over 100 local disturbances lowered it, and r²SCAN+rVV10 relaxed it to zero stress. This record uses 4 of them.", "check_against_measurements": "We found no measured energy of solution or charge level to check these against. Ten ions' bonds in silica, two silicate glasses and As₂Se₃ were a mean of 3.7% from those in X-ray absorption, and mostly too long, which missed our mark of 3%. The measured ions have compensating charges nearby, which these lack, and six are in a glass of another composition.", "known_errors": "Cells scatter by a median 0.14 eV, and in 10 trials another seed's first search moved the stablest energy by a mean of 0.15 eV (each about 6% of a typical one), and at worst by 0.65 eV. In cells four times as large, 9 energies at charge +1 moved by a mean of 0.02 eV (about 1%), 16 at +2 by 0.10 eV (2%), and 10 at higher charges by 0.25 eV (5%), and at worst by 0.53 eV. About a tenth of charged sites have a potential that is centred away from the guest, and can be further off. VASP's r²SCAN, at the same structures, differed from 21 energies of solution by a mean of 0.04 eV (1.5%). A search twice as hard found a site over 0.1 eV lower for 16 of 81 charges, and ended that much higher for 3. Real films have rarer and deeper sites, and other defects, than a few small cells do, and their density may differ.", "film_alone": {"atoms_in_a_cell": {"O": 72, "Si": 36}, "density_g_per_cm3": 2.24, "r²SCAN_permittivity_at_Γ_as_a_median_of_three_cells": {"static": 3.82, "optical": 2.14}, "gap_at_Γ_eV": {"r²SCAN": 6.39, "r²SCAN+rVV10": 6.27, "PBEsol": 5.66, "HSE06": 7.5, "DD-PBE0": 10.58}}, "definitions": "An energy of solution is that of moving one atom from its own crystal (hcp Cd, relaxed in each semilocal method on a dense mesh), or from the vacuum, to the lowest site found in a cell. Any electrons go to or from the middle of that method's gap. A real contact sets another Fermi level, and each eV higher adds the charge × 1 eV, so a negative energy needn't mean that the metal dissolves. A charge is the whole cell's, and needn't be the guest's oxidation state. Its images are corrected by Kumagai and Oba's scheme. Charges from 0 to +2 were tried. A learned potential relaxed over 100 starts in a cell, in its voids and its bonds, and at each charge r²SCAN relaxed the lowest few and some others. In cell 4 r²SCAN also started from low sites found there for Mg. The guest replaces no atom, so a slow reaction with the film could end lower. A charge has values only if r²SCAN leaves no loose electron, hole or spin in the film in at least half of the cells, though the film's own bonds may take up or give a pair of electrons. A level under 0 or over the gap lies in a band. Two of the film's atoms count as bonded up to 0.33 Å over their covalent radii's sum, unless both are Si, Ge, B or P and they share two or more N, O or C neighbours. A bond is listed as broken or made only if their distance also changes by over 0.5 Å, and a metal's contacts with metals, Si or Ge aren't listed.", "stablest_charge_at_mid-gap": {"r²SCAN": "0", "r²SCAN+rVV10": "0", "PBEsol": "0", "HSE06": "0", "DD-PBE0": "0"}, "its_mean_energy_of_solution_eV": {"from_its_crystal": {"r²SCAN": 0.97, "r²SCAN+rVV10": 0.93, "PBEsol": 1.18}, "from_the_free_atom": {"r²SCAN": -0.1, "r²SCAN+rVV10": -0.4, "PBEsol": -0.02, "HSE06": 0.15, "DD-PBE0": 0.16}}, "mean_charge_levels_over_the_valence_edge_eV": {"r²SCAN": {"+2/+1": 1.89, "+1/0": 2.46}, "r²SCAN+rVV10": {"+2/+1": 1.89, "+1/0": 2.5}, "PBEsol": {"+2/+1": 1.61, "+1/0": 2.03}, "HSE06": {"+2/+1": 2.73, "+1/0": 3.17}, "DD-PBE0": {"+2/+1": 4.71, "+1/0": 5.25}}, "methods_agree_on": {"the_stablest_charge": true, "the_sign_from_its_crystal": true, "the_sign_from_the_free_atom": false}, "by_charge": {"0": {"mean_from_its_crystal_eV": {"r²SCAN": 0.97, "r²SCAN+rVV10": 0.93, "PBEsol": 1.18}, "mean_from_the_free_atom_eV": {"r²SCAN": -0.1, "r²SCAN+rVV10": -0.4, "PBEsol": -0.02, "HSE06": 0.15, "DD-PBE0": 0.16}, "r²SCAN_lowest_sites": {"cell 1": {"from_its_crystal_eV": 1.06, "film's_bonds_changed": "none", "neighbours_Å": "none (the nearest is O at 3.07)", "guest's_Bader_charge_e": 0.12, "cell's_moment_μB": 0, "highest_filled_level": {"over_the_film's_valence_edge_eV": 3.12, "share_on_the_guest": 0.76}, "atoms_within_3.6_Å_of_the_guest_xyz": "O 2.21 2.09 -0.47; O -2.79 -0.56 -1.33; O 2.09 1.59 2.04; O 0.18 -2.75 2.03"}, "cell 2": {"from_its_crystal_eV": 0.9, "film's_bonds_changed": "none", "neighbours_Å": "none (the nearest is O at 3.57)", "guest's_Bader_charge_e": 0.1, "cell's_moment_μB": 0, "highest_filled_level": {"over_the_film's_valence_edge_eV": 2.65, "share_on_the_guest": 0.82}, "atoms_within_3.6_Å_of_the_guest_xyz": "O -1.35 3.29 -0.28"}, "cell 3": {"from_its_crystal_eV": 0.99, "film's_bonds_changed": "none", "neighbours_Å": "none (the nearest is O at 3.27)", "guest's_Bader_charge_e": 0.12, "cell's_moment_μB": 0, "highest_filled_level": {"over_the_film's_valence_edge_eV": 2.94, "share_on_the_guest": 0.77}, "atoms_within_3.6_Å_of_the_guest_xyz": "O -1.37 1.00 -2.80; O 2.41 2.00 -0.99; O 1.14 -0.53 3.14; O -1.95 -0.20 2.78"}, "cell 4": {"from_its_crystal_eV": 0.94, "film's_bonds_changed": "none", "neighbours_Å": "none (the nearest is O at 3.67)", "guest's_Bader_charge_e": 0.08, "cell's_moment_μB": 0, "highest_filled_level": {"over_the_film's_valence_edge_eV": 2.74, "share_on_the_guest": 0.85}}}}, "+1": {"mean_from_its_crystal_eV": {"r²SCAN": 1.71, "r²SCAN+rVV10": 1.57, "PBEsol": 1.98}, "mean_from_the_free_atom_eV": {"r²SCAN": 0.63, "r²SCAN+rVV10": 0.24, "PBEsol": 0.78, "HSE06": 0.72, "DD-PBE0": 0.19}, "r²SCAN_lowest_sites": {"cell 1": {"from_its_crystal_eV": 1.73, "charge_correction_in_that_eV": 0.41, "film's_bonds_changed": "none", "neighbours_Å": "O 2.47, O 2.58", "guest's_Bader_charge_e": 0.86, "cell's_moment_μB": 1.0, "guest's_Hirshfeld_moment_μB": 0.69, "highest_filled_level": {"over_the_film's_valence_edge_eV": 1.39, "share_on_the_guest": 0.65}, "lowest_empty_level": {"over_the_film's_valence_edge_eV": 2.61, "share_on_the_guest": 0.64}, "atoms_within_3.6_Å_of_the_guest_xyz": "O 1.55 0.46 1.87; O -0.63 2.39 0.73; O 1.33 2.47 -0.93; O -1.66 1.37 -2.17; O -2.92 -0.55 -0.75; O 0.61 0.53 -3.03; O 0.45 -3.32 0.15; O -0.52 -0.49 3.32; O 2.84 0.48 -1.83; O -1.67 -2.69 -1.32; Si -3.02 0.96 -1.34; Si 0.49 3.42 0.09; Si 1.06 -0.17 3.31"}, "cell 2": {"from_its_crystal_eV": 1.77, "charge_correction_in_that_eV": 0.41, "film's_bonds_changed": "none", "neighbours_Å": "O 2.62, O 2.62", "guest's_Bader_charge_e": 0.87, "cell's_moment_μB": 1.0, "guest's_Hirshfeld_moment_μB": 0.68, "highest_filled_level": {"over_the_film's_valence_edge_eV": 1.27, "share_on_the_guest": 0.64}, "lowest_empty_level": {"over_the_film's_valence_edge_eV": 2.42, "share_on_the_guest": 0.64}, "atoms_within_3.6_Å_of_the_guest_xyz": "O -2.03 -1.37 0.94; O 1.64 -1.35 -1.54; O -0.79 -1.43 -2.25; O 1.22 2.79 -0.61; O 2.14 0.18 2.24; O -1.38 1.05 -2.58; O -2.84 1.37 -0.40; Si 0.68 -2.03 -2.65; O 1.81 -2.26 1.80; O -0.39 -3.37 0.82; Si -2.26 2.13 -1.73; Si 2.94 -1.11 1.68"}, "cell 3": {"from_its_crystal_eV": 1.64, "charge_correction_in_that_eV": 0.42, "film's_bonds_changed": "none", "neighbours_Å": "O 2.45, O 2.63, O 2.64", "guest's_Bader_charge_e": 0.85, "cell's_moment_μB": 1.0, "guest's_Hirshfeld_moment_μB": 0.71, "highest_filled_level": {"over_the_film's_valence_edge_eV": 1.4, "share_on_the_guest": 0.67}, "lowest_empty_level": {"over_the_film's_valence_edge_eV": 2.68, "share_on_the_guest": 0.65}, "atoms_within_3.6_Å_of_the_guest_xyz": "O -2.32 -0.41 0.67; O 1.45 0.97 1.96; O -1.11 1.42 -1.93; O 0.28 2.78 0.62; O 1.47 1.20 -2.60; O 1.80 -1.48 2.42; Si 1.56 2.54 1.59; Si 0.18 2.19 -2.60; O -1.42 0.39 3.16; Si -2.65 -0.21 2.30; Si -3.46 -0.84 -0.49"}, "cell 4": {"from_its_crystal_eV": 1.68, "charge_correction_in_that_eV": 0.41, "film's_bonds_changed": "none", "neighbours_Å": "O 2.58, O 2.64", "guest's_Bader_charge_e": 0.87, "cell's_moment_μB": 1.0, "guest's_Hirshfeld_moment_μB": 0.65, "highest_filled_level": {"over_the_film's_valence_edge_eV": 1.79, "share_on_the_guest": 0.61}, "lowest_empty_level": {"over_the_film's_valence_edge_eV": 2.85, "share_on_the_guest": 0.6}, "atoms_within_3.6_Å_of_the_guest_xyz": "O -1.03 -0.71 2.25; O 2.59 0.32 0.40; O -2.51 -0.74 -0.87; O 0.92 1.75 -2.04; O 1.69 -1.86 1.45; O -1.73 1.37 -2.10; O 0.67 2.84 1.24; O 0.08 -3.21 -0.21; O -1.85 2.17 1.70; Si 2.92 -0.78 1.59; Si -0.53 2.43 -2.36; Si 0.77 -3.22 1.27; O 0.11 1.39 3.28; Si -0.46 2.62 2.37; Si -2.87 0.19 -2.16"}}}, "+2": {"mean_from_its_crystal_eV": {"r²SCAN": 3.01, "r²SCAN+rVV10": 2.81, "PBEsol": 3.19}, "mean_from_the_free_atom_eV": {"r²SCAN": 1.94, "r²SCAN+rVV10": 1.48, "PBEsol": 2.0, "HSE06": 1.74, "DD-PBE0": 0.77}, "r²SCAN_lowest_sites": {"cell 1": {"from_its_crystal_eV": 2.98, "charge_correction_in_that_eV": 1.6, "film's_bonds_changed": "none", "neighbours_Å": "O 2.28, O 2.33, O 2.37, O 2.42, O 2.48", "guest's_Bader_charge_e": 1.46, "cell's_moment_μB": 0, "lowest_empty_level": {"over_the_film's_valence_edge_eV": 2.12, "share_on_the_guest": 0.5}, "atoms_within_3.6_Å_of_the_guest_xyz": "O -1.60 -1.39 -0.84; O 2.33 -0.07 0.02; O 0.33 1.71 -1.61; O -1.34 -0.22 2.01; O 1.13 -0.18 2.19; Si 2.65 -0.41 1.62; O 0.19 -3.14 -0.21; Si -0.17 -0.15 3.20; Si -1.01 -2.88 -1.27; O -3.31 0.05 0.30; Si -3.09 -0.62 -1.14; Si 1.02 1.10 -3.05; O 2.30 0.29 -2.49; Si -0.22 3.22 -1.20; O -2.62 0.39 -2.30; Si -3.01 -0.13 1.88; Si 3.31 0.48 -1.23; O -0.21 0.20 -3.58"}, "cell 2": {"from_its_crystal_eV": 2.94, "charge_correction_in_that_eV": 1.6, "film's_bonds_changed": "none", "neighbours_Å": "O 2.34, O 2.35, O 2.36, O 2.43, O 2.58", "guest's_Bader_charge_e": 1.46, "cell's_moment_μB": 0, "lowest_empty_level": {"over_the_film's_valence_edge_eV": 2.07, "share_on_the_guest": 0.5}, "atoms_within_3.6_Å_of_the_guest_xyz": "O 0.34 1.83 1.42; O 0.37 -2.10 -0.98; O 0.62 1.08 -2.00; O -2.04 -1.17 0.64; O 2.51 0.13 -0.61; O -1.16 -0.70 -2.44; O -0.18 -2.08 2.22; Si -1.64 -1.41 2.24; Si 2.28 1.21 -1.82; Si -0.89 -2.26 -2.06; O 1.60 0.01 2.85; Si -0.24 0.38 -3.26; Si 1.54 1.59 2.58; O -1.63 0.03 2.99"}, "cell 3": {"from_its_crystal_eV": 3.11, "charge_correction_in_that_eV": 1.67, "film's_bonds_changed": "none", "neighbours_Å": "O 2.16, O 2.19, O 2.31, O 2.45", "guest's_Bader_charge_e": 1.46, "cell's_moment_μB": 0, "lowest_empty_level": {"over_the_film's_valence_edge_eV": 1.98, "share_on_the_guest": 0.53}, "atoms_within_3.6_Å_of_the_guest_xyz": "O -1.69 -1.28 0.39; O 0.90 1.98 0.25; O -0.43 0.57 -2.20; O 1.90 0.13 1.54; O -0.84 -0.48 2.83; Si 2.21 1.71 1.24; Si -2.11 -1.12 2.05; O -2.53 -0.80 -2.05; Si 0.85 1.34 -2.96; Si -2.84 -1.71 -0.81; Si 0.60 3.28 -0.76; Si -1.80 0.13 -3.11"}, "cell 4": {"from_its_crystal_eV": 3.0, "charge_correction_in_that_eV": 1.58, "film's_bonds_changed": "none", "neighbours_Å": "O 2.25, O 2.28, O 2.30, O 2.48, O 2.51", "guest's_Bader_charge_e": 1.44, "cell's_moment_μB": 0, "lowest_empty_level": {"over_the_film's_valence_edge_eV": 2.42, "share_on_the_guest": 0.48}, "atoms_within_3.6_Å_of_the_guest_xyz": "O 0.85 0.38 2.05; O -1.86 -1.22 -0.50; O 1.07 1.72 -1.09; O 0.29 -1.51 -1.95; O -1.22 1.21 -1.83; O -1.30 1.66 1.95; O 2.24 -1.80 -0.43; Si -1.20 -2.17 -1.68; Si 0.25 1.94 2.34; Si 0.10 1.96 -2.42; O 0.91 2.88 1.20; Si 1.95 -1.72 -2.02; Si 1.77 2.94 -0.19; O -3.31 0.19 1.11; Si -3.44 -0.61 -0.30; Si 2.06 -0.45 2.89"}}}}, "doubts": ["Some of these results are doubtful; see the notes after them."], "notes_on_the_results": {"doubts": ["No lower charge than the stablest was tried."]}, "run_times": ["the guest's starting places, by geometry alone, 4 runs: 7 to 8 s each on 4 vCPUs (AMD EPYC).", "relaxations with a learned potential, and not DFT, 24 runs (109 atoms): 5 to 63 s each on one shared H100.", "relaxations at each charge, in r²SCAN at the searches' cutoff, in our DFT code, 4 runs (109 atoms): 752 to 2,002 s each on 8 vCPUs (AMD EPYC, Intel Xeon).", "single points in r²SCAN, then r²SCAN+rVV10, then PBEsol, with the search for lower states, in our DFT code, 16 runs (108 to 109 atoms): 39 to 342 s each on 8 vCPUs (AMD EPYC, Intel Xeon).", "single points in HSE06, then DD-PBE0, with the search for lower states, in our DFT code, 4 runs (108 atoms): 13 to 14 s each on one H200.", "relaxations of the film with the guest taken out, in r²SCAN at the searches' cutoff, in our DFT code, 4 runs (108 atoms): 89 to 232 s each on 4 vCPUs (Intel Xeon).", "single points in HSE06, then DD-PBE0, with the search for lower states, in our DFT code, 12 runs (109 atoms): 123 to 719 s each on 16 vCPUs (AMD EPYC, AMD EPYC 9755, Intel Xeon).", "relaxations at each charge, in r²SCAN at the searches' cutoff, in our DFT code, 3 runs (109 atoms): 46 to 60 s each on 4 vCPUs (AMD EPYC 9755).", "the free atom in r²SCAN, in our DFT code (1 atoms): 21 s on 8 vCPUs (AMD EPYC).", "the free atom in r²SCAN+rVV10, in our DFT code (1 atoms): 33 s on 8 vCPUs (AMD EPYC).", "the free atom in PBEsol, in our DFT code (1 atoms): 8 s on 8 vCPUs (AMD EPYC).", "the free atom in HSE06, in our DFT code (1 atoms): 29 s on 8 vCPUs (AMD EPYC).", "the free atom in DD-PBE0, in our DFT code (1 atoms): 39 s on 8 vCPUs (AMD EPYC).", "the guest's own crystal, relaxed in r²SCAN, in our DFT code (2 atoms): 21 s on 8 vCPUs (AMD EPYC).", "the guest's own crystal, relaxed in r²SCAN+rVV10, in our DFT code (2 atoms): 26 s on 8 vCPUs (AMD EPYC).", "the guest's own crystal, relaxed in PBEsol, in our DFT code (2 atoms): 16 s on 8 vCPUs (AMD EPYC)."]}